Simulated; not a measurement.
{"formula": "ZnGeF6", "space_group": "R-3", "property": "surface energy and band edges", "of": {"face": "(0 0 0 1)", "termination": "half a plane of Zn, with 3 F at 1.17 Å beneath it as cut"}, "method": {"name": "r²SCAN on a slab, with HSE06 for the band edges that are marked so", "program": "dft", "known_error": "In our tests on ten faces, ionisation energies were on average 0.4 eV off in HSE06 and 0.8 in r²SCAN, and up to 1.1 and 1.7 too low (MgO), and seven faces' affinities 0.3 and 0.4 eV off on average, and up to 0.9 and 1.2; the surface energy is untested."}, "notes": ["The band edges are the crystal's own, and leave out the face's states in the gap.", "The cut leaves half of one plane on each side, and a face that ends in a whole plane can have very different values.", "The cut breaks 14.1 Zn–F (2.02 Å) bonds per nm², for the two new faces together.", "The slab is bare and stoichiometric. A learned potential (PET-OMat) chose its cut and starting positions, from which r²SCAN relaxed it, with its middle held. A reconstruction may have been missed.", "The remaining notes are on the crystal's structure and ground state.", "The gap of a halide in r²SCAN is typically 25 to 35% too narrow, by our tests."], "caution": "Some of these results are doubtful; see the notes after them.", "structure": {"cell": {"a": 4.96, "c": 13.279}, "sites": [["Zn", "3a", 0, 0, 0], ["Ge", "3b", 0, 0, 0.5], ["F", "18f", 0.0226, 0.3869, 0.2451]], "relaxed_in": "r²SCAN", "starting_structure": "a calculated one, made by putting other elements into a structure from the Materials Project or the Crystallography Open Database and relaxing it with the learned potential PET-OMat", "slab": {"atoms": 80, "thickness_A": 22.1, "surface_cell": {"a": 4.96, "b": 8.59, "gamma": 90.0}}}, "values": {"surface_energy_J_per_m2": 0.65, "ionisation_energy_eV": 10.97, "electron_affinity_eV": 5.45, "ionisation_energy_hse06_eV": 12.36, "electron_affinity_hse06_eV": 5.09, "gap_at_face_eV": 4.96, "filled_surface_states_above_valence_top_eV": 0.56, "tensile_surface_stress_averaged_over_directions_N_per_m": -0.4, "outer_atoms_move_out_from_slab_middle_A": {"Zn": -2.04}}, "ground_state": {"method": "r²SCAN", "program": "dft", "energy_above_hull_meV_per_atom": 0, "magnetic_order": "none"}, "notes_on_the_results": {"notes": ["Relaxing forms new Zn–F bonds of 2.01 Å in place of severed ones.", "It moves Zn atoms by up to 2.0 Å, so the values are of a face that has rearranged, and may no longer end as it was cut."]}, "run_times": {"this_property": ["The learned potential PET-OMat, first guess at the structure, which DFT may not use (8 atoms): 7 s on 4 vCPUs (AMD EPYC).", "The learned potential PET-OMat, screening and relaxations of candidate slabs, 3 runs (at most 128 atoms): from 1.9 min (1 face) to 15 min (14 faces) on 16 vCPUs (AMD EPYC), summing to 20 min.", "r²SCAN relaxation in a fixed cell, 5 runs (cell with vacuum): from 13 s (24 atoms, 16 k-points, 5 steps) to 39 s (48 atoms, 8 k-points, 10 steps) on 16 vCPUs (AMD EPYC), summing to 2.2 min.", "r²SCAN single point, 6 runs (cell with vacuum): from 9 s (24 atoms, 20 k-points) to 28 s (80 atoms, 15 k-points) on 16 vCPUs (AMD EPYC), summing to 91 s.", "r²SCAN single point, 4 runs: from 6 s (8 atoms, 140 k-points) to 15 s (16 atoms, 90 k-points) on 4 vCPUs (AMD EPYC), summing to 46 s.", "r²SCAN single point with band energies, 2 runs (cell with vacuum): 32 s (40 atoms, 20 k-points, bands at 38 k-points) and 70 s (80 atoms, 15 k-points, bands at 29 k-points) on 16 vCPUs (AMD EPYC).", "r²SCAN single point with band energies, 2 runs (8 atoms, bands at 1 k-point): 5 s (4×4×4 k-mesh) and 5 s (98 k-points) on 4 vCPUs (AMD EPYC).", "HSE06 single point (8 atoms, 4×4×4 k-mesh): 8 s on 16 vCPUs (AMD EPYC).", "HSE06 single point, 2 runs (cell with vacuum): 20 s (24 atoms, 9 k-points) and 44 s (48 atoms, 6 k-points) on 16 vCPUs (AMD EPYC).", "Together these used 7.2 vCPU-hours.", "These runs were for 3 cuts of its faces together."]}}